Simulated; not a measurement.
{"formula": "Ba5Mg4Ag4", "space_group": "I4/m", "property": "Bader charges", "method": {"name": "r²SCAN, with Bader's analysis of the density", "program": "our DFT code", "known_error": "In our tests on over 100 crystals, our DFT code's and VASP's mean charges of an element differed by 0.01 e in the median, and by about 0.3 e at most, in perchlorates, where our DFT code's match a calculation with all the electrons."}, "notes": ["Sites are numbered by element in the order of the structure's list, and are given only where an element's atoms differ by 0.05 e or more.", "A Bader charge is not an oxidation state: in a salt it's usually smaller, and in an alloy it also counts how the atoms share the space.", "Our own script averages the atoms' charges, and gives any maximum of the density on a bond between two like atoms of a non-metal or metalloid to those atoms.", "Electrons between the atoms, as in an electride, count as an atom's unless the density has a maximum there."], "values": {"mean_charges_e": {"Ba": 0.93, "Mg": 0.83, "Ag": -2.0}, "charges_of_unlike_sites_e": {"Ba1": 0.5, "Ba2": 1.04}, "mean_basin_volumes_Å3": {"Ba": 35.3, "Mg": 15.9, "Ag": 46.2}}, "structure": {"cell": {"a": 13.175, "c": 4.893}, "sites": [["Ba", "2a", 0, 0, 0], ["Ba", "8h", 0.2932, 0.3676, 0], ["Mg", "8h", 0.0976, 0.5666, 0], ["Ag", "8h", 0.051, 0.2771, 0]], "relaxed_in": "r²SCAN", "starting_structure": "a calculated one from the Alexandria database"}, "ground_state": {"method": "r²SCAN", "program": "our DFT code", "energy_above_hull_meV_per_atom": 34, "magnetic_order": "none"}, "run_times": {"this_property": ["Our DFT code, r²SCAN single point with Bader charges (13 atoms, 320 k-points): 19 s on 16 vCPUs (AMD EPYC)."]}}